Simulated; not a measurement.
{"formula": "Ca2Pd4AgSb3", "space_group": "P-4m2", "property": "plasma frequency and Fermi velocity", "method": {"name": "r²SCAN", "program": "The DFT code and BoltzTraP2 26.3.1", "known_error": "In our tests on 28 metals, its plasma frequencies missed the measured ones by 13% in the median and were mostly too high, most of all in the magnets Fe and FeSn, at 1.7 and 2.6 times the measured."}, "notes": ["BoltzTraP2 interpolated the bands from 594 irreducible k-points. The sums over the Fermi surface are at 300 K, without spin–orbit coupling. The plasma frequency is Drude's, unscreened. All electrons are taken to have one mean free path λ, which isn't calculated. Correlations that make electrons heavier are left out."], "structure": {"cell": {"a": 4.48, "c": 10.876}, "sites": [["Ca", "2g", 0, 0.5, 0.2492], ["Pd", "1a", 0, 0, 0], ["Pd", "1b", 0.5, 0.5, 0], ["Pd", "2g", 0, 0.5, 0.6339], ["Ag", "1c", 0.5, 0.5, 0.5], ["Sb", "1d", 0, 0, 0.5], ["Sb", "2g", 0, 0.5, 0.8675]], "relaxed_in": "r²SCAN", "starting_structure": "a calculated one from the Alexandria database"}, "values": {"plasma_frequency_eV": 4.11, "rms_fermi_velocity_1e5_m_per_s": 5.62, "resistivity_times_mean_free_path_1e-16_ohm_m2": 17.1, "lowest_plasma_frequency_eV": 3.18, "highest_plasma_frequency_eV": 4.51, "resistivity_times_mean_free_path_along_best_axis_1e-16_ohm_m2": 14.7, "resistivity_times_mean_free_path_along_worst_axis_1e-16_ohm_m2": 26.0}, "ground_state": {"method": "r²SCAN", "program": "dft", "energy_above_hull_meV_per_atom": 43, "magnetic_order": "none"}, "notes_on_the_results": {"notes": ["The plasma frequency is 4.51 eV in the ab plane and 3.18 along c, with a root mean square of 4.11. On their own k-mesh, these sums have 0.45 states per eV and atom at the Fermi level.", "The resistivity times λ is 14.7 × 10⁻¹⁶ Ω m² in the ab plane and 26.0 along c, with a harmonic mean of 17.1."]}, "run_times": {"this_property": ["r²SCAN single point with band energies (10 atoms, 196 k-points, bands at 50 k-points): 32 s on 4 vCPUs (AMD EPYC).", "r²SCAN single point with band energies, 6 runs (10 atoms, 196 k-points): from 17 s (bands at 105 k-points) to 93 s (bands at 320 k-points) on 16 vCPUs, summing to 3.9 min.", "BoltzTraP2, band interpolation and Boltzmann transport, 4 runs (10 atoms): from 5 s (6 bands, 50 irreducible k-points) to 9 s (7 bands, 594 irreducible k-points) on 4 vCPUs (AMD EPYC), summing to 28 s.", "Together these used 66 vCPU-minutes."]}}